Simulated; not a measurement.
{"formula": "WMn2", "space_group": "P6_3/mmc", "property": "plasma frequency and Fermi velocity", "method": {"name": "r²SCAN", "program": "The DFT code and BoltzTraP2 26.3.1", "known_error": "In our tests on 28 metals, its plasma frequencies missed the measured ones by 13% in the median and were mostly too high, most of all in the magnets Fe and FeSn, at 1.7 and 2.6 times the measured."}, "notes": ["BoltzTraP2 interpolated the bands from 780 irreducible k-points. The sums over the Fermi surface are at 300 K, without spin–orbit coupling, averaged over magnetic domains. The plasma frequency is Drude's, unscreened. All electrons are taken to have one mean free path λ, which isn't calculated. Correlations that make electrons heavier are left out.", "These are the figures of the magnetic order that is given, and can change much with that order.", "The remaining notes are on the crystal's structure and ground state.", "A non-collinear magnetic order, of which none was calculated, may be lower.", "r²SCAN can give a metal moments that are too large, or that the real one lacks, and can choose the wrong order."], "caution": "The crystal's structure or ground state is in some doubt; see the notes after the results.", "structure": {"cell": {"a": 4.839, "c": 7.79}, "sites": [["W", "4f", "1/3", "2/3", 0.0711], ["Mn", "2a", 0, 0, 0], ["Mn", "6h", 0.8267, 0.6534, 0.25]], "relaxed_in": "r²SCAN", "starting_structure": "a calculated one from the Open Quantum Materials Database"}, "values": {"plasma_frequency_eV": 1.96, "rms_fermi_velocity_1e5_m_per_s": 1.69, "resistivity_times_mean_free_path_1e-16_ohm_m2": 23.4, "lowest_plasma_frequency_eV": 1.82, "highest_plasma_frequency_eV": 2.22, "resistivity_times_mean_free_path_along_best_axis_1e-16_ohm_m2": 20.1, "resistivity_times_mean_free_path_along_worst_axis_1e-16_ohm_m2": 25.5}, "ground_state": {"method": "r²SCAN", "program": "dft", "energy_above_hull_meV_per_atom": 104, "magnetic_order": "antiferromagnetic"}, "notes_on_the_results": {"notes": ["The plasma frequency is 1.82 eV in the ab plane and 2.22 along c, with a root mean square of 1.96. On their own k-mesh, these sums have 0.68 states per eV and atom at the Fermi level.", "The resistivity times λ is 25.5 × 10⁻¹⁶ Ω m² in the ab plane and 20.1 along c, with a harmonic mean of 23.4.", "The remaining notes are on the crystal's structure and ground state.", "In its magnetic order, a distortion shifts atoms by up to 0.04 Å, which is averaged out in the structure that is given."]}, "run_times": {"this_property": ["r²SCAN single point with band energies, 13 runs (24 atoms, 300 k-points, spin-polarised): from 52 s (bands at 52 k-points) to 2.2 min (bands at 260 k-points) on 16 vCPUs (AMD EPYC), summing to 21 min.", "BoltzTraP2, band interpolation and Boltzmann transport, 4 runs (24 atoms, 32 bands): from 5 s (52 irreducible k-points) to 11 s (780 irreducible k-points) on 4 vCPUs (AMD EPYC), summing to 27 s.", "Together these used 5.7 vCPU-hours."]}}